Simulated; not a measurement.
{"formula": "Mg2PSe", "space_group": "Cmmm", "property": "elastic stiffness", "method": {"name": "r²SCAN, from the stresses under strains of about 1% with the atoms relaxed, at 0 K", "program": "dft", "known_error": "In our tests of r²SCAN on semiconductors and insulators without moments, the bulk modulus was typically 6% from the measured one (167 crystals), and the shear modulus 4%, mostly too high (57)."}, "notes": ["The constants are the independent ones, in Voigt's notation, with x along a and y in the plane of a and b.", "The first three moduli are a polycrystal's, as Hill's means of Reuss's and Voigt's bounds, and they give the sound speeds and the Debye temperature. The hydrostatic bulk modulus is a single crystal's, in the limit of zero pressure. The minimum conductivity is Cahill's estimate of what vibrations alone would carry in the same solid fully disordered, at high temperature, and isn't the crystal's.", "An elastically stable crystal can still have unstable vibrations.", "The remaining notes are on the crystal's structure and ground state.", "The gap in r²SCAN is typically 20 to 30% too narrow, by our tests."], "values": {"bulk_modulus_GPa": 59.0, "shear_modulus_GPa": 31.9, "young_modulus_GPa": 81.1, "poisson_ratio": 0.27, "elastically_stable": true, "elastic_constants_GPa": {"C11": 118, "C12": 19.1, "C13": 40.7, "C22": 108, "C23": 40.7, "C33": 105, "C44": 42.6, "C55": 22.5, "C66": 24.5}, "density_g_per_cm3": 3.1, "hydrostatic_bulk_modulus_GPa": 58.9, "bulk_modulus_bounds_GPa": [58.9, 59.1], "shear_modulus_bounds_GPa": [30.5, 33.3], "universal_anisotropy_index": 0.47, "bulk_over_shear_modulus": 1.85, "young_moduli_along_x_y_z_GPa": [102, 92.3, 79.7], "linear_compressibilities_along_x_y_z_per_TPa": [5.77, 6.41, 4.81], "longitudinal_sound_speed_km_per_s": 5.72, "transverse_sound_speed_km_per_s": 3.21, "mean_sound_speed_km_per_s": 3.57, "debye_temperature_K": 384, "minimum_lattice_thermal_conductivity_W_per_m_K": 0.88}, "structure": {"cell": {"a": 7.556, "b": 10.117, "c": 4.446}, "sites": [["Mg", "4e", 0.25, 0.25, 0], ["Mg", "4h", 0.2145, 0, 0.5], ["P", "4g", 0.3553, 0, 0], ["Se", "4j", 0, 0.2025, 0.5]], "relaxed_in": "r²SCAN", "starting_structure": "a calculated one from the Alexandria database"}, "ground_state": {"method": "r²SCAN", "program": "dft", "energy_above_hull_meV_per_atom": 108, "magnetic_order": "none"}, "run_times": {"this_property": ["r²SCAN relaxation in a fixed cell for the elastic constants, 6 runs (8 atoms, 120 k-points): from 5 s to 12 s (both of those: 4 steps) on 16 vCPUs (Intel Xeon), summing to 51 s.", "r²SCAN relaxation in a fixed cell for the elastic constants (8 atoms, 120 k-points, 2 steps): 13 s on 4 vCPUs (Intel Xeon).", "Together these used 14 vCPU-minutes."]}}